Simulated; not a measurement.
{"formula": "BaRhZnIn2", "space_group": "P4/mmm", "property": "optical response and colour of a metal", "method": {"name": "r²SCAN", "program": "dft", "known_error": "In our tests on 21 metals, its reflectance near 633 nm missed the measured one by 4 percentage points in the median, but by 19 to 28 in copper, TiN and AuAl₂, and in an earlier test by 38 in VN."}, "notes": ["The spectrum is that of independent particles, without local fields or spin–orbit coupling. The free electrons' damping isn't calculated, but taken as 0.1 eV. The transitions between bands are smeared by 0.1 eV, and their lifetimes, which would smooth peaks and dips, are left out.", "A reflectance is a flat surface's at normal incidence, and the colour is that of its mirror reflection in daylight. They and ε are means over polarisations. The film is free-standing and has that mean ε, and the sunlight is AM1.5G. The sphere is far smaller than the wavelength, and a value for a range is a mean over photon energy.", "These are the figures of the magnetic order that is given, and can change much with that order. The plasma energy and colour can be far off if the moments are false.", "The lowest plasmon is taken as the first energy at which ε₁ rises through zero with an ε₂ under 2, or under 5 if that zero is sharp. The strongest peak of energy loss can lie far higher. Over 8 eV ε₁ often grazes zero, so the plasmon can be many eV wide, and another zero could have counted. Its energy hasn't been tested against measurement."], "caution": "The crystal's structure or ground state is in some doubt; see the notes after the results.", "values": {"unscreened_plasma_energy_of_free_electrons_eV": 3.26, "polarisation_of_plasmon_and_onset": "none, as they are those of the mean ε", "lowest_plasmon_eV": 11.3, "interband_onset_eV": null, "reflectance_percent": {"450 nm": 57, "550 nm": 49, "633 nm": 46, "650 nm": 46}, "permittivity_at_633_nm": {"ε1": 8.2, "ε2": 17}, "interband_ε2": {"0.5 eV": 4.7, "0.75 eV": 6.0, "1 eV": 11, "1.25 eV": 16, "1.5 eV": 19, "2 eV": 17, "3 eV": 12, "5 eV": 5.5}, "colour_CIELAB": {"L*": 76, "a*": -2, "b*": -7, "C*": 7}, "sunlight_absorbed_by_an_opaque_piece_percent": 52, "daylight_through_a_10_nm_film_percent": 22, "width_of_hyperbolic_range_eV": 0.0, "absorption_of_a_small_sphere_in_water_um2_per_um3": {"400 to 700 nm": 14, "700 to 1350 nm": 4.5}, "mean_interband_ε2_from_800_to_2500_nm": 11}, "structure": {"cell": {"a": 5.13, "c": 4.978}, "sites": [["Ba", "1a", 0, 0, 0], ["Rh", "1d", 0.5, 0.5, 0.5], ["Zn", "1c", 0.5, 0.5, 0], ["In", "2e", 0, 0.5, 0.5]], "relaxed_in": "r²SCAN", "starting_structure": "a calculated one from the Alexandria database"}, "ground_state": {"method": "r²SCAN", "program": "dft", "energy_above_hull_meV_per_atom": 104, "magnetic_order": "ferromagnetic", "kind_of_order_is_decided_in_this_method": false}, "notes_on_the_results": {"notes": ["The free electrons' plasma energy is 3.26 eV (3.3 across c and 3.2 along c). The mean ε₁ first rises through zero at 0.68 eV, but with an ε₂ of 8.6 that is too damped to count as a plasmon. The lowest zero that is sharp, or has little loss, is the plasmon at 11.30 eV.", "Up to 8 eV, the mean ε₂ of the transitions between bands has a local peak of 24 at 2.4 eV. It is already over 1 at 0.3 eV, the lowest energy that is looked at, so no onset is given. A clear window, in which it stays under 1 just above the plasmon, is looked for only where the plasmon lies under 5 eV.", "At 633 nm, depending on the polarisation, it reflects 47% across c and 44% along c, a contrast of 3 points.", "Between 0.5 and 5 eV, a small sphere of it in water absorbs with its most prominent peak at 0.65 eV, where its cross-section for each volume is 7.3 μm² per μm³ and ε is −5.5 + 9.0i for the polarisation that absorbs most. By 5 eV that cross-section has risen further, to 86. The sphere's plasmon needs ε₁ near −3.5 and a small ε₂.", "From 4.97 eV to 5.21 eV, ε₁ is negative for one polarisation and positive for another, and that is the widest of several such stretches. But to count as hyperbolic it has to be larger in size than ε₂ in both, and no such range is 0.05 eV wide. Within that stretch it comes nearest at 5.08 eV, where ε is −2.4 + 5.2i across c and 0.25 + 5.9i along c.", "The remaining notes are on the crystal's structure and ground state.", "The magnetic order is undecided, since the lowest states are too close to rank with confidence. DFT often gives a metal weak moments that the real one lacks, so this one's may not be real."]}, "run_times": {"this_property": ["r²SCAN single point with independent-particle optics (5 atoms, 640 k-points, 320-point k-mesh for the optics, 80 bands, k·p interpolation between the k-points, spin-polarised): 2.2 min on 4 vCPUs (Intel Xeon)."]}}